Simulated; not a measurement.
{"formula": "C5H4N2O5Sr", "space_group": "P2_1/c", "property": "band gap under pressure", "method": {"name": "r²SCAN+rVV10, from cells of slightly less and more volume with the shape and atoms relaxed, at 0 K", "program": "dft", "known_error": "In our tests of r²SCAN on nine mostly stiff crystals without moments, the gap's dE/d ln V was on average 1.0 eV from the measured one and its dE/dP 7 meV per GPa, though a soft crystal's error per GPa can be many times that."}, "notes": ["The remaining notes are on the crystal's structure and ground state.", "The gap in r²SCAN+rVV10 is typically 20 to 30% too narrow, by our tests."], "values": {"gap_slope_with_pressure_meV_per_GPa": -55.6, "gap_slope_with_log_volume_eV": 2.61, "least_direct_gap_slope_with_log_volume_eV": 2.75, "hydrostatic_bulk_modulus_GPa": 47.0}, "structure": {"cell": {"a": 9.19, "b": 11.991, "c": 6.075, "beta": 98.57}, "sites": [["Sr", "4e", 0.0082, 0.1212, 0.2341], ["C", "4e", 0.1854, 0.1299, 0.7652], ["C", "4e", 0.2843, 0.5116, 0.6947], ["C", "4e", 0.3474, 0.1272, 0.778], ["C", "4e", 0.4202, 0.5779, 0.7011], ["C", "4e", 0.436, 0.0388, 0.7393], ["O", "4e", 0.1145, 0.0571, 0.6433], ["O", "4e", 0.1295, 0.2008, 0.8811], ["O", "4e", 0.1486, 0.708, 0.9702], ["O", "4e", 0.1609, 0.5563, 0.6168], ["O", "4e", 0.2946, 0.086, 0.2663], ["N", "4e", 0.42, 0.6852, 0.6348], ["N", "4e", 0.4387, 0.2123, 0.8541], ["H", "4e", 0.1515, 0.6567, 0.8458], ["H", "4e", 0.2487, 0.7374, 0.0161], ["H", "4e", 0.401, 0.5436, 0.1838], ["H", "4e", 0.4065, 0.2063, 0.3678]], "relaxed_in": "r²SCAN+rVV10", "starting_structure": "a measured one from the Crystallography Open Database"}, "ground_state": {"method": "r²SCAN+rVV10", "program": "dft", "energy_above_hull_meV_per_atom": 150, "band_gap_eV": 3.85, "magnetic_order": "none"}, "notes_on_the_results": {"notes": ["With 2% less and more volume (steps of 0.02 in ln V), and the shape and atoms relaxed, the pressure changes by +1.00 and −0.88 GPa, which is a bulk modulus of 47.0 GPa. Each 1% of volume changes a by 0.13%, b by 0.31% and c by 0.59%, and the angles too.", "The r²SCAN+rVV10 gap changes by −54 meV when squeezed and by +51 meV when stretched, so dE/d ln V is 2.61 eV and dE/dP is −55.6 meV per GPa.", "The least direct gap changes by −57 meV when squeezed and by +53 meV when stretched, so its dE/d ln V is 2.75 eV and its dE/dP is −58.5 meV per GPa."]}, "run_times": {"this_property": ["r²SCAN+rVV10 relaxation in a fixed cell, 7 runs (68 atoms, 60 k-points): from 36 s (5 steps) to 79 s (9 steps) on 16 vCPUs, summing to 6.7 min.", "r²SCAN+rVV10 single point with band energies, 3 runs (68 atoms): from 16 s (20 k-points, bands at 41 k-points) to 44 s (12 k-points, bands at 41 k-points) on 16 vCPUs, summing to 1.7 min.", "Together these used 2.2 vCPU-hours."]}}